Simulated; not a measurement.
{"formula": "Rb2Sn2Ge2O7", "space_group": "P-3m1", "property": "band gap", "method": {"name": "HSE06, without phonons or spin–orbit coupling, but for the values that name the coupling", "program": "dft", "known_error": "In our tests on 31 oxides and halides of Zn, Cd, Ga, In, Ge, Sn or Sb, HSE06's gap was nearly always narrower than the measured one, by 0.55 eV on average."}, "notes": ["HSE06's band edges were sought on its k-mesh, at points where the ground state's bands lie at or near their edges, and where its own levels pointed to a narrower gap. So a place that symmetry doesn't fix is usually taken from those bands, and is only rough.", "The change that spin–orbit coupling makes to the gap is from HSE06 made self-consistent with it.", "Coordinates of k are in the reciprocal axes of the conventional cell."], "values": {"band_gap_eV": 3.49, "gap_type": "indirect", "valence_top_at": "Γ", "conduction_bottom_at": "K", "least_direct_gap_eV": 4.1, "least_direct_gap_at": "near k = (0.31, 0.31, 0)", "band_gap_with_spin_orbit_eV": 3.48, "least_direct_gap_with_spin_orbit_eV": 4.1}, "structure": {"cell": {"a": 5.756, "c": 8.152}, "sites": [["Rb", "2d", "1/3", "2/3", 0.4066], ["Sn", "2d", "1/3", "2/3", 0.8718], ["Ge", "2c", 0, 0, 0.2151], ["O", "1a", 0, 0, 0], ["O", "6i", 0.1663, 0.8337, 0.7166]], "relaxed_in": "r²SCAN", "starting_structure": "a calculated one, made by putting other elements into a structure from the Materials Project or the Crystallography Open Database and relaxing it with the learned potential PET-OMat"}, "ground_state": {"method": "r²SCAN", "program": "dft", "energy_above_hull_meV_per_atom": 0, "band_gap_eV": 3.01, "band_gap_with_spin_orbit_eV": 3.0, "magnetic_order": "none"}, "run_times": {"this_property": ["HSE06 single point with band energies, 2 runs (13 atoms): 10 s (18 k-points, bands at 2 k-points) and 18 s (36 k-points, bands at 5 k-points) on 16 vCPUs (AMD EPYC).", "HSE06+SOC single point with band energies (13 atoms, 18 k-points, bands at 2 k-points): 83 s on 16 vCPUs (Intel Xeon).", "Together these used 30 vCPU-minutes."]}}